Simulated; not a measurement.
{"formula": "K3SnGe2Br9", "space_group": "P-3m1", "property": "effective masses", "method": {"name": "r²SCAN+rVV10 without spin–orbit coupling or phonons, as the bare bands' conductivity masses, averaged over each edge's carriers at 300 K", "program": "The DFT code and BoltzTraP2 26.3.1", "known_error": "In our tests against HSE06 with spin–orbit coupling, r²SCAN's mean masses were 8% off for the electrons of 12 semiconductors and 13% off for the holes of nine, which were mostly too light."}, "notes": ["A carrier's mass is the harmonic mean over directions.", "The distance to the next band is the least at one k-point, among the states within 0.1 eV of the edge.", "A density-of-states mass gives the effective density of states at 300 K, and can lie under the conductivity mass where a band isn't parabolic.", "Spin–orbit coupling on its heavy atoms can change the masses markedly.", "The remaining notes are on the crystal's structure and ground state.", "The ground state's two gaps alone don't show whether spin–orbit coupling has inverted the bands.", "With spin–orbit coupling a gap in r²SCAN+rVV10 is usually too narrow, unless the bands are inverted, so it needn't be nearer the real one than the gap without."], "caution": "The crystal's structure or ground state is in some doubt; see the notes after the results.", "values": {"electron_mass_mₑ": 0.25, "electron_masses_by_direction_mₑ": {"in the ab plane": 0.27, "along c": 0.22}, "electron_density_of_states_mass_mₑ": 0.62, "effective_density_of_conduction_states_at_300_K_per_cm3": 1.2e+19, "conduction_bottom_at": "A", "distance_to_the_next_conduction_band_eV": 0.0, "hole_mass_mₑ": 0.052, "hole_masses_by_direction_mₑ": {"in the ab plane": 0.052, "along c": 0.051}, "hole_density_of_states_mass_mₑ": 0.046, "effective_density_of_valence_states_at_300_K_per_cm3": 2.5e+17, "valence_top_at": "A", "distance_to_the_next_valence_band_eV": 2.62}, "structure": {"cell": {"a": 7.777, "c": 9.783}, "sites": [["K", "1a", 0, 0, 0], ["K", "2d", "1/3", "2/3", 0.2798], ["Sn", "1b", 0, 0, 0.5], ["Ge", "2d", "1/3", "2/3", 0.8344], ["Br", "3e", 0.5, 0, 0], ["Br", "6i", 0.1685, 0.8315, 0.679]], "relaxed_in": "r²SCAN+rVV10", "starting_structure": "a calculated one from the Alexandria database"}, "ground_state": {"method": "r²SCAN+rVV10", "program": "dft", "energy_above_hull_meV_per_atom": 71, "magnetic_order": "none"}, "notes_on_the_results": {"notes": ["Two bands meet at the conduction bottom, to within 5 meV.", "The remaining notes are on the crystal's structure and ground state.", "In r²SCAN+rVV10, a gap as narrow as this crystal's is often half the real one, or less."]}, "run_times": {"this_property": ["r²SCAN+rVV10 single point with band energies, 6 runs (15 atoms, 4×4×4 k-mesh): from 14 s (bands at 253 k-points) to 49 s (bands at 320 k-points) on 16 vCPUs (Intel Xeon), summing to 2.6 min.", "BoltzTraP2, band interpolation and Boltzmann transport (15 atoms, 4 bands, 585 irreducible k-points): 22 s on 4 vCPUs (AMD EPYC).", "Together these used 44 vCPU-minutes."]}}